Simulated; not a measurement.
{"title": "H• breaking the last Si–O back bond of (*O)SiF₃, from the Si side, on α-cristobalite SiO₂(101) with 4.9 F per nm² (after 2 HF)", "sort": "a radical's attack on the last back bond", "process": "chemical etching, by neutral molecules or atoms in a vacuum, with no ions, light or solvent", "equation": "(*O)SiF₃ + H(g) → *O• + SiHF₃(g)", "notation": "A star marks an atom that is bound to the rest of the solid, a dot a dangling bond, and (g) one molecule or atom in the gas.", "surface": "α-cristobalite SiO₂(101) with 4.9 F per nm². The surface had already been through (*O)₃SiF + HF(g) → (*O)₂SiF₂ + *OH. Then came (*O)₂SiF₂ + HF(g) → (*O)SiF₃ + *OH. Each earlier step gave the lowest such product that a search found, whatever its barrier.", "molecules": ["H, hydrogen atom"], "series": [{"series": "A radical breaks one of a surface atom's bonds (the surface: α-cristobalite SiO₂(101) with 4.9 F per nm²; the site: 1; the bond: to *O (a back bond); the atom's end groups: F₃; the atom's bonds to the solid: 1; the atom that the radical attacks: the reacting one; the earlier steps: 2 × HF)", "what_changes": "the etchant", "here": "H"}, {"series": "A radical breaks one of a surface atom's bonds (the etchant: H; the surface: α-cristobalite SiO₂(101) with 4.9 F per nm²; the site: 1; the bond: to *O (a back bond); the atom's end groups: F₃; the atom's bonds to the solid: 1; the earlier steps: 2 × HF)", "what_changes": "the atom that the radical attacks", "here": "the reacting one"}, {"series": "A radical breaks one of a surface atom's bonds (the etchant: H; the atom's end groups: F₃; the atom's bonds to the solid: 1; the atom that the radical attacks: the reacting one; the earlier steps: 2 × HF; the kind of bond: one to the solid)", "what_changes": "the surface and its site", "here": "α-cristobalite SiO₂(101) with 4.9 F per nm²; site 1; (*O)SiF₃; bond to *O (a back bond)"}, {"series": "A radical breaks one of a surface atom's bonds (the etchant: H; the surface: α-cristobalite SiO₂(101) with 4.9 F per nm²; the site: 1; the atom's end groups at first: F; the atom that the radical attacks: the reacting one; the kind of bond: one to the solid; the earlier steps' gas: HF)", "what_changes": "the number of earlier steps on that atom", "here": "2, (*O)SiF₃, bond to *O (a back bond)"}], "method": {"slab": "The slab was cut from the bulk crystal, with two sheets of tetrahedra. Its lowest layers are held at the bulk's places, and their cut bonds are capped with H. Its top was annealed with the learned potential PET-MAD-S 1.6, and r²SCAN+rVV10 then chose among several forms. For this record DFT relaxed all but the 40 held atoms of the slab's 108 (Si₃₂H₁₀O₅₆F₁₀), in a periodic cell of 12.86 by 12.86 Å at 99° (1.63 nm²) that is 25 Å high.", "dft": "Plane-wave PAW DFT, with a cutoff of 570 eV (around which the plane waves fade out), the Γ point alone, Gaussian smearing of 0.01 eV and a dipole correction. Each gas is one molecule in a box, at the same cutoff. Structures were converged on r²SCAN+rVV10's own forces, to 0.03 eV/Å unless a doubt says otherwise, by our optimiser, in which a learned potential only chooses the next point. Each energy is then a single point with a search for lower electronic states, magnetic ones included. The values in HSE06-D3(BJ), rev-vdW-DF2 and RPBE are such single points on r²SCAN+rVV10's structures, and not those methods' own minima or saddles. RPBE has no dispersion term, so can put a state that dispersion binds, as it does a large adsorbed molecule, far too high.", "search": "Paths were searched with the potential PET-MAD (PET-MAD-S 1.6, learned from r²SCAN without spin), with D3(BJ) added. From 1 choice of reacting atoms it relaxed 97 poses with the bonds half made, tried to climb from 3 of them to saddles, and drove the bonds from 10 other starts, and found 10 paths, repeats included. 3 of the lowest paths were then tried in DFT. The record gives one that runs downhill from the gas if there is one, and otherwise the lowest, preferring those without side reactions. Each saddle has a negative curvature in DFT, and was followed down on both sides. A lower path, or another reaction altogether, may exist. Any barrier between the gas and the path's start wasn't searched for in DFT. Beside those counts, a second search from 24 new starts, with another learned potential, offered DFT two further paths. The path that is given came from it. Paths that begin after some other reaction were refused. The lowest product was also sought by a second search, from new starts. In a further try DFT led the etchant to the bond along 5 open lines, which PET-MAD had helped to choose. On a line, one of the etchant's atoms was held near points 0.2 Å apart while the rest relaxed roughly, and was then let go. Saddles were sought freely from the humps of any line that ended as asked. Of 5 starts, none gave the step's new bonds with no other change, and none took the etchant to another atom or bond. The adsorbed complex was relaxed from a minimum that this try or an earlier search had met.", "clusters": "A value “on a cluster” is the slab's in HSE06-D3(BJ), plus the named method's less HSE06-D3(BJ)'s on H4F3OSi2, which is cut from each structure around the reacting atoms, with H on its 3 cut bonds. A gas is its own cluster. Those runs are the DFT code's, all-electron and scalar-relativistic, with the functionals in x2c-TZVPPall with added diffuse functions, and with no counterpoise correction. CCSD(T) is on restricted Hartree–Fock orbitals, with a frozen core and frozen natural orbitals, in x2c-TZVPPall, and MP2 adds the step to x2c-QZVPPall with diffuse functions, without extrapolating. Whatever the cluster leaves out, such as most of a molecule's binding by dispersion, stays the hybrid's. As a test of the cut, the change from r²SCAN+rVV10 to HSE06-D3(BJ) in the barrier differs by 0.13 eV between cluster and slab, or 6% of that value.", "zero_point_terms": "They are harmonic, from the vibrations of 7 atoms at and around the reacting bonds, with all the others held.", "warnings": "The optimiser's points go through the program's interface for dynamics, which can warn of a trajectory's energy whenever the search jumps to an unrelated structure. A real change of electronic state at a given structure shows against its single point, and is then listed as a doubt."}, "known_errors": ["For five abstractions of H from silanes and germane by H or Br atoms in the gas, whose measured activation energies are 0.03 to 0.22 eV, r²SCAN+rVV10 and HSE06-D3(BJ) gave no barrier, and CCSD(T) on r²SCAN+rVV10's paths was 67% too low, so all missed our mark. The highest step of one atom's removal didn't predict the measured activation energies of eight whole etches of Si and SiO₂, and missed our mark. Three of those, all by halogens or their atoms, had a stage for which no path to a stable product was found, and the other five were off by 0.8 eV on average (about 80%).", "In a random 44 steps with a whole barrier, a harder search from another seed moved that by a mean 0.04 eV (3%), and lowered no highest saddle by over 0.05 eV, but in two it found only a barrier 0.3 or 0.5 eV (5 or 48%) higher. Of eight with a partial or stray path, it lowered one by 1.05 eV (75% of those barriers' mean). Of 11 with no barrier, it gave a saddle in one. ", "Energies are electronic ones, extrapolated to no smearing, with no zero-point, thermal or entropy terms and no spin–orbit coupling. They hold for this slab and coverage, and the slab's size wasn't varied for this case.", "A surface that earlier steps prepared may not be in its lowest form. ", "A radical's barrier depends on the side from which it comes, and even a harder search can miss the best side. "], "doubts": ["Semilocal DFT spreads an unpaired electron too widely, which usually lowers a radical's barriers, and can remove them."], "reacting_bonds": {"mechanism_searched": "The radical binds to the reacting Si atom, and the bond parts. An attack on the bond's other atom is another step.", "site_and_mechanism": "directly", "bonds_to_form": ["Si81–H109"], "bonds_to_break": ["Si81–O85"]}, "outcome": "One saddle was found on the path.", "values": [{"quantity": "barrier", "definition": "The energy of the saddle less that of the adsorbed complex. The path itself starts 0.04 eV above the latter, and no barrier between those two was calculated. That minimum lies above the reactants apart in ωB97M-V on a cluster, so there the rise from the gas is larger.", "eV": {"r²SCAN+rVV10": 2.06, "CCSD(T) on a cluster": 2.7, "HSE06-D3(BJ)": 2.41, "rev-vdW-DF2": 1.63, "RPBE": 1.62, "ωB97M-V on a cluster": 2.45}, "agreement": "The slab's 3 methods with dispersion span 0.78 eV, or 38% of r²SCAN+rVV10's value.", "zero_point_term_to_add_eV": {"r²SCAN+rVV10": 0.1}}, {"quantity": "saddle's energy from the gas", "definition": "The energy of the saddle less that of the reactants apart. It's negative where the saddle lies below the gas's level.", "eV": {"r²SCAN+rVV10": 1.99, "CCSD(T) on a cluster": 2.7, "HSE06-D3(BJ)": 2.4, "rev-vdW-DF2": 1.58, "RPBE": 1.76, "ωB97M-V on a cluster": 2.49}, "agreement": "The slab's 3 methods with dispersion agree on the sign, and span 0.82 eV, or 41% of r²SCAN+rVV10's value. RPBE, without dispersion, has the same sign as r²SCAN+rVV10.", "zero_point_term_to_add_eV": {"r²SCAN+rVV10": 0.14}}, {"quantity": "reverse barrier", "definition": "The energy of the saddle less that of the path's end.", "eV": {"r²SCAN+rVV10": 0.42, "CCSD(T) on a cluster": 0.86, "HSE06-D3(BJ)": 0.7, "rev-vdW-DF2": 0.27, "RPBE": 0.55, "ωB97M-V on a cluster": 0.76}, "agreement": "The slab's 3 methods with dispersion span 0.43 eV, or 102% of r²SCAN+rVV10's value.", "zero_point_term_to_add_eV": {"r²SCAN+rVV10": -0.03}}, {"quantity": "largest rise", "definition": "Each method's own largest rise from one state to a later one, between the reactants and the products, among the states that it calculated. In r²SCAN+rVV10 it's from the adsorbed complex to the products apart.", "eV": {"r²SCAN+rVV10": 2.07, "CCSD(T) on a cluster": 2.7, "HSE06-D3(BJ)": 2.41, "rev-vdW-DF2": 1.71, "RPBE": 1.76, "ωB97M-V on a cluster": 2.49}, "agreement": "The slab's 3 methods with dispersion span 0.70 eV, or 34% of r²SCAN+rVV10's value.", "zero_point_term_to_add_eV": {"r²SCAN+rVV10": 0.11}}, {"quantity": "adsorption energy", "definition": "The energy of the adsorbed complex less that of the reactants apart. It's negative where the gas binds, before it reacts. Only places near the reacting sites were searched.", "eV": {"r²SCAN+rVV10": -0.07, "CCSD(T) on a cluster": 0.0, "HSE06-D3(BJ)": -0.01, "rev-vdW-DF2": -0.05, "RPBE": 0.14, "ωB97M-V on a cluster": 0.03}, "agreement": "The slab's 3 methods with dispersion agree on the sign, and span 0.06 eV. RPBE, without dispersion, has the opposite sign to r²SCAN+rVV10. ωB97M-V on a cluster has the opposite sign to r²SCAN+rVV10.", "zero_point_term_to_add_eV": {"r²SCAN+rVV10": 0.04}}, {"quantity": "reaction energy", "definition": "The energy of the products apart less that of the reactants apart. It's negative where the step releases energy. The surface after was relaxed from this path's end, and may not be in its lowest form.", "eV": {"r²SCAN+rVV10": 2.0, "CCSD(T) on a cluster": 2.21, "HSE06-D3(BJ)": 2.08, "rev-vdW-DF2": 1.66, "RPBE": 1.11, "ωB97M-V on a cluster": 2.11}, "agreement": "The slab's 3 methods with dispersion agree on the sign, and span 0.42 eV, or 21% of r²SCAN+rVV10's value. RPBE, without dispersion, has the same sign as r²SCAN+rVV10.", "zero_point_term_to_add_eV": {"r²SCAN+rVV10": 0.15}}, {"quantity": "reaction energy before anything leaves", "definition": "The energy of the path's end less that of the reactants apart.", "eV": {"r²SCAN+rVV10": 1.57, "CCSD(T) on a cluster": 1.84, "HSE06-D3(BJ)": 1.7, "rev-vdW-DF2": 1.32, "RPBE": 1.21, "ωB97M-V on a cluster": 1.72}, "agreement": "The slab's 3 methods with dispersion agree on the sign, and span 0.38 eV, or 24% of r²SCAN+rVV10's value. RPBE, without dispersion, has the same sign as r²SCAN+rVV10.", "zero_point_term_to_add_eV": {"r²SCAN+rVV10": 0.17}}, {"quantity": "desorption energy of what leaves", "definition": "The energy of the products apart less that of the path's end. It includes the surface's relaxation afterwards, and no barrier to it was searched for.", "eV": {"r²SCAN+rVV10": 0.43, "CCSD(T) on a cluster": 0.37, "HSE06-D3(BJ)": 0.37, "rev-vdW-DF2": 0.34, "RPBE": -0.1, "ωB97M-V on a cluster": 0.39}, "agreement": "The slab's 3 methods with dispersion agree on the sign, and span 0.09 eV, or 21% of r²SCAN+rVV10's value. RPBE, without dispersion, has the opposite sign to r²SCAN+rVV10.", "zero_point_term_to_add_eV": {"r²SCAN+rVV10": -0.02}}], "rate_constants": {"about": "log₁₀ of rates in s⁻¹ over one saddle at one site, by harmonic transition-state theory. Each takes its method's energies, and r²SCAN+rVV10's quantum vibrations of the atoms that the zero-point terms cover, with those under 50 cm⁻¹ raised to that. The spread is that of the methods with dispersion. It isn't the whole error, since tunnelling, other paths, anharmonic motion and the other atoms' entropy are left out. None is given where a barrier is too low for the theory, or from a molecule that the method binds by under 3kT. They haven't been checked against measurements, and aren't rates of growth or etching.", "tables": [{"of": "From the gas over the saddle. It's for a free site and an ideal gas at 1 Torr, and holds while adsorbed molecules mostly desorb again. None is given where they would mostly fill the site.", "rates": [{"celsius": 25, "log10_per_second": {"r²SCAN+rVV10": -30.5, "CCSD(T) on a cluster": -42.6, "HSE06-D3(BJ)": -37.5, "rev-vdW-DF2": -23.7, "RPBE": -26.7, "ωB97M-V on a cluster": -39.0}, "spread_in_decades": 18.9}, {"celsius": 250, "log10_per_second": {"r²SCAN+rVV10": -15.3, "CCSD(T) on a cluster": -22.2, "HSE06-D3(BJ)": -19.3, "rev-vdW-DF2": -11.4, "RPBE": -13.1, "ωB97M-V on a cluster": -20.1}, "spread_in_decades": 10.8}, {"celsius": 600, "log10_per_second": {"r²SCAN+rVV10": -7.3, "CCSD(T) on a cluster": -11.4, "HSE06-D3(BJ)": -9.7, "rev-vdW-DF2": -4.9, "RPBE": -6.0, "ωB97M-V on a cluster": -10.2}, "spread_in_decades": 6.5}]}, {"of": "Backwards from the path's end over the saddle. The molecule can desorb instead, so this doesn't rank gases by how readily they react.", "rates": [{"celsius": 25, "log10_per_second": {"r²SCAN+rVV10": 5.4, "CCSD(T) on a cluster": -2.1, "HSE06-D3(BJ)": 0.7, "rev-vdW-DF2": 8.0, "RPBE": null, "ωB97M-V on a cluster": -0.4}, "spread_in_decades": 10.1}, {"celsius": 250, "log10_per_second": {"r²SCAN+rVV10": 8.2, "CCSD(T) on a cluster": 3.9, "HSE06-D3(BJ)": 5.5, "rev-vdW-DF2": 9.7, "RPBE": null, "ωB97M-V on a cluster": 4.9}, "spread_in_decades": 5.8}, {"celsius": 600, "log10_per_second": {"r²SCAN+rVV10": 9.8, "CCSD(T) on a cluster": 7.2, "HSE06-D3(BJ)": 8.1, "rev-vdW-DF2": 10.6, "RPBE": null, "ωB97M-V on a cluster": 7.8}, "spread_in_decades": 3.4}]}]}, "notes": ["A separate search over sites and conformers found no product of this equation alone that lies more than 0.05 eV below this path's."], "states": {"about": "All of these are r²SCAN+rVV10's, unless a key names another method. An atom's number is its place in the cell, and a bonded neighbour is any atom within about 1.3 times the sum of the covalent radii, which at a saddle can be a mere contact. Energies count from the surface before the step, with any arriving gas far away. An imaginary wavenumber is from DFT's curvature along a direction that the optimiser's model gave, so its size is a lower limit. Stiff vibrations are the harmonic ones above 1300 cm⁻¹, of the atoms around the reacting bonds alone. Atoms' moments are Hirshfeld's. A slab's gap and edges are those of the whole thin slab at its k-points, surface states and underside included, so they aren't the material's own. Where a molecule has no bound empty level, its LUMO is a state of its box. The dipole is the whole cell's, and is positive where its positive end is on top.", "in_order": [{"state": "the surface before the step", "is": "a minimum", "lengths_Å": {"Si81–O85": 1.6}, "bonded_neighbours_Å": {"Si81": "F107 1.56, F101 1.57, F105 1.57, O85 1.60", "O85": "Si81 1.60, Si61 1.62"}, "bader_charges_e": {"Si81": 3.39, "O85": -1.67}, "gap_eV": {"r²SCAN+rVV10": 6.91, "HSE06-D3(BJ)": 8.1}, "band_edges_from_the_vacuum_eV": {"r²SCAN+rVV10": {"highest_filled": -9.17, "lowest_empty": -2.25}, "HSE06-D3(BJ)": {"highest_filled": -10.11, "lowest_empty": -2.0}}, "dipole_e_Å": -0.96, "angles_deg": {"Si81–O85–Si61": 142}}, {"state": "the arriving gas", "is": "an atom of H", "bonded_neighbours_Å": {"H109": "none"}, "bader_charges_e": {"H109": 0.0}, "moments_muB": {"molecule": 1.0, "H109": 1.0}}, {"state": "the adsorbed complex", "is": "a minimum off the path, the lowest that was found with the gas whole, which may lie at another site", "energy_eV": -0.07, "lengths_Å": {"H109–F107": 2.69, "H109–O86": 2.78}, "bonded_neighbours_Å": {"O86": "Si62 1.61, Si82 1.61", "F107": "Si81 1.56", "H109": "none"}, "bader_charges_e": {"O86": -1.68, "F107": -0.85, "H109": 0.02}, "moments_muB": {"cell": 1.0, "H109": 0.87}, "gap_eV": {"r²SCAN+rVV10": 5.05, "HSE06-D3(BJ)": 6.61}, "dipole_e_Å": -0.96}, {"state": "the path's start", "is": "a minimum", "energy_eV": -0.04, "lengths_Å": {"Si81–H109": 3.05, "Si81–O85": 1.6}}, {"state": "the saddle", "is": "a saddle", "energy_eV": 1.99, "lengths_Å": {"Si81–H109": 1.5, "Si81–O85": 1.93}, "angles_deg": {"O85–Si81–H109": 171}, "imaginary_wavenumber_per_cm": 415, "stiff_vibrations_per_cm": [2017], "bonded_neighbours_Å": {"Si81": "H109 1.50, F101 1.59, F107 1.61, F105 1.61, O85 1.93", "O85": "Si61 1.65, Si81 1.93", "H109": "Si81 1.50"}, "bader_charges_e": {"Si81": 3.28, "O85": -1.22, "H109": -0.59}, "moments_muB": {"cell": 1.0, "O85": 0.48, "F107": 0.14, "O57": 0.13}, "gap_eV": {"r²SCAN+rVV10": 0.36, "HSE06-D3(BJ)": 0.97}, "dipole_e_Å": -1.02}, {"state": "the path's end", "is": "a minimum", "energy_eV": 1.57, "lengths_Å": {"Si81–H109": 1.46, "Si81–O85": 3.05}, "stiff_vibrations_per_cm": [2368], "bonded_neighbours_Å": {"Si81": "H109 1.46, F107 1.57, F101 1.57, F105 1.58", "O85": "Si61 1.65", "H109": "Si81 1.46"}, "bader_charges_e": {"Si81": 3.26, "O85": -0.94, "H109": -0.67}, "moments_muB": {"cell": -1.0, "O85": -0.77}, "gap_eV": {"r²SCAN+rVV10": 1.63, "HSE06-D3(BJ)": 3.11}, "dipole_e_Å": -0.72}, {"state": "the surface after the step", "is": "a minimum", "bonded_neighbours_Å": {"O85": "Si61 1.65"}, "bader_charges_e": {"O85": -0.92}, "moments_muB": {"cell": -1.0, "O85": -0.8}, "gap_eV": {"r²SCAN+rVV10": 1.69, "HSE06-D3(BJ)": 3.18}, "band_edges_from_the_vacuum_eV": {"r²SCAN+rVV10": {"highest_filled": -9.06, "lowest_empty": -7.37}, "HSE06-D3(BJ)": {"highest_filled": -9.99, "lowest_empty": -6.81}}, "dipole_e_Å": -0.99}, {"state": "the leaving gas", "is": "a molecule of SiHF₃", "lengths_Å": {"Si81–H109": 1.46}, "stiff_vibrations_per_cm": [2357], "bonded_neighbours_Å": {"Si81": "H109 1.46, F107 1.57, F105 1.57, F101 1.57", "H109": "Si81 1.46"}, "bader_charges_e": {"Si81": 3.26, "H109": -0.68}, "homo_lumo_gap_eV": {"r²SCAN+rVV10": 9.86, "HSE06-D3(BJ)": 10.46}}]}, "structures": {"about": "Positions in Å of the reacting groups and the atoms that hold them, with the vacuum along +z. The minima and saddles are r²SCAN+rVV10's. The slab is periodic in its plane, so two bonded atoms may be printed a cell apart.", "the path's start": "Si61 7.55 13.98 11.77; Si81 6.73 12.54 14.34; O85 6.66 13.19 12.87; F101 8.14 11.92 14.60; F105 5.64 11.41 14.42; F107 6.43 13.61 15.43; H109 6.81 11.26 17.10", "the saddle": "Si61 7.50 13.94 11.77; Si81 6.71 12.62 14.67; O85 6.52 13.13 12.82; F101 8.20 12.18 14.38; F105 5.56 11.54 14.36; F107 6.39 14.20 14.77; H109 6.71 12.43 16.15", "the path's end": "Si61 7.46 13.91 11.79; Si81 7.04 11.70 15.44; O85 6.43 13.14 12.82; F101 8.37 11.67 14.60; F105 5.89 10.97 14.61; F107 6.62 13.19 15.67; H109 7.22 11.01 16.71"}, "run_times": ["search for the lowest product with the learned potential PET-MAD and D3(BJ), 3 runs (106 to 109 atoms): 180 to 467 s each on 16 vCPUs (AMD EPYC, Intel Xeon).", "r²SCAN+rVV10 relaxation, with the learned potential PET-MAD choosing the steps, 14 runs (104 to 109 atoms): 32 to 824 s each on 16 vCPUs (AMD EPYC, Intel Xeon).", "r²SCAN+rVV10 single point, with a search for lower electronic states, 17 runs (104 to 109 atoms): 35 to 421 s each on 16 vCPUs (AMD EPYC, Intel Xeon, Intel Xeon 6975P-C).", "r²SCAN+rVV10 relaxation of a molecule in the DFT code, with the learned potential PET-MAD choosing the steps, 4 runs (1 to 5 atoms): 11 to 76 s each on 8 vCPUs (AMD EPYC, Intel Xeon).", "r²SCAN+rVV10 single point of a molecule in the DFT code, with a search for lower electronic states, 4 runs (1 to 5 atoms): 17 to 79 s each on 8 vCPUs (AMD EPYC, Intel Xeon).", "relaxations with the learned potential PET-MAD and D3(BJ) (108 atoms): 297 s on 8 vCPUs (Intel Xeon).", "search for the step's paths with the learned potential PET-MAD and D3(BJ) (109 atoms): 1,059 s on 16 vCPUs (Intel Xeon).", "starts for a second search with the learned potential PET-MAD and D3(BJ) (109 atoms): 277 s on 8 vCPUs (Intel Xeon).", "searches for saddles and their ends with a learned potential, and not DFT (109 atoms): 68 s on one shared H100.", "single points on a second search's paths with the learned potential PET-MAD and D3(BJ) (109 atoms): 152 s on 4 vCPUs (Intel Xeon).", "r²SCAN+rVV10 search for saddles and their ends in the DFT code, with the learned potential PET-MAD choosing the steps (109 atoms): 1,925 s on 16 vCPUs (AMD EPYC).", "first guesses at the step's saddles with the learned potential PET-MAD and D3(BJ) (109 atoms): 492 s on 16 vCPUs (AMD EPYC).", "relaxations with a learned potential, and not DFT (104 atoms): 6 s on one shared H100.", "checks of the proposed structures with the learned potential PET-MAD and D3(BJ) (109 atoms): 58 s on 8 vCPUs (AMD EPYC).", "rev-vdW-DF2 single point of a molecule in the DFT code, with a search for lower electronic states, 2 runs (1 to 5 atoms): 14 to 15 s each on 8 vCPUs (AMD EPYC).", "RPBE single point of a molecule in the DFT code, with a search for lower electronic states, 2 runs (1 to 5 atoms): 9 s each on 8 vCPUs (AMD EPYC).", "HSE06-D3(BJ) single point of a molecule in the DFT code, with a search for lower electronic states, 2 runs (1 to 5 atoms): 10 to 18 s each on 8 vCPUs (AMD EPYC).", "rev-vdW-DF2 single point, with a search for lower electronic states (108 atoms): 46 s on 16 vCPUs (AMD EPYC).", "RPBE single point, with a search for lower electronic states (108 atoms): 21 s on 16 vCPUs (AMD EPYC).", "HSE06-D3(BJ) single point, with a search for lower electronic states (108 atoms): 14 s on one H200.", "rev-vdW-DF2 single points on 4 structures in the DFT code, with a search for lower electronic states, 2 runs (109 atoms): 364 to 469 s each on 16 vCPUs (AMD EPYC, Intel Xeon 6975P-C).", "RPBE single points on 4 structures in the DFT code, with a search for lower electronic states, 2 runs (109 atoms): 207 to 299 s each on 16 vCPUs (AMD EPYC, Intel Xeon 6975P-C).", "HSE06-D3(BJ) single points on 4 structures in the DFT code, with a search for lower electronic states (109 atoms): 2,405 s on 16 vCPUs (AMD EPYC).", "r²SCAN+rVV10 force constants by finite differences in the DFT code, 6 runs (104 to 109 atoms): 274 to 1,452 s each on 16 vCPUs (AMD EPYC, Intel Xeon, Intel Xeon 6975P-C).", "r²SCAN+rVV10 force constants by finite differences in the DFT code, 2 runs (1 to 5 atoms): 32 to 77 s each on 8 vCPUs (AMD EPYC).", "search for open lines to the bond with the learned potential PET-MAD and D3(BJ) (109 atoms): 568 s on 16 vCPUs (AMD EPYC).", "r²SCAN+rVV10 search for a direct attack in the DFT code, with the learned potential PET-MAD choosing the steps, 5 runs (109 atoms): 507 to 1,549 s each on 16 vCPUs (AMD EPYC, Intel Xeon).", "HSE06-D3(BJ) single points on 4 structures in the DFT code, with a search for lower electronic states (109 atoms): 75 s on one H100.", "single points of a molecule or a capped cluster in HSE06-D3(BJ), ωB97M-V, r²SCAN+rVV10, in a triple-zeta basis, in the DFT code, 7 runs (1 to 10 atoms): 4 to 43 s each on 8 vCPUs (AMD EPYC, Intel Xeon).", "CCSD(T) of a molecule or a capped cluster in a triple-zeta basis, with MP2 in a quadruple-zeta one, in the DFT code, 4 runs (9 to 10 atoms): 22 to 334 s each on 16 vCPUs (AMD EPYC, Intel Xeon 6975P-C).", "CCSD(T) of a molecule or a capped cluster in a triple-zeta basis, with MP2 in a quadruple-zeta one, in the DFT code, 3 runs (1 to 5 atoms): 3 to 29 s each on 8 vCPUs (AMD EPYC, Intel Xeon)."]}